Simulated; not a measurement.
{"what": "The least recoil energy that knocks AlO off a surface, as in sputtering and in the ion step of plasma atomic layer etching", "surface": "bare Al(111), then modified (added O: 18 in the cell, or 21.8 per nm²)", "kick": "It's given to the group AlO, led by its Al, with ligands that it shared with its neighbours, along the outward normal. All its atoms get the same velocity, whereas a real collision usually hits one. Of a recoil of the Al alone, only 63% would be the motion of the group as a whole, so its threshold could be quite different.", "series": "Other records change the material, its ending, the modifier, its coverage, the kicked atoms or the angle.", "method": "Born–Oppenheimer molecular dynamics in plane-wave PAW DFT, with r²SCAN in VASP, a cutoff of 400 eV and no dipole correction. It has a shifted 2×2 mesh, Gaussian smearing of 0.2 eV, whose free energy it follows, and the PAW files Al and O.", "search": "The kicked atoms are given one common velocity, and the rest start still, at 0 K. Velocity Verlet moves them on VASP's forces, with no thermostat and a time step that keeps each move under about 0.1 Å. As bonds stretch, the electrons are solved again from spin-polarised starts, and a lower state is taken. A trial near the threshold then goes back to about where that state became the lower. The energy that it still gains is added to the outward motion of the kicked atoms and their ligands. A trial ends once the leading atom has turned back, or has come clear, with whatever it carries, by 2.5 Å more than the covalent radii's sum and at least 4 Å, or by 0.8 Å less once it's over the whole slab and pulled by under 0.2 eV/Å. One that does neither in 1.6 ps or 700 steps, or that nears the slab's next image, counts as not leaving. One that is clear counts as leaving if it has energy to spare. That is its kinetic energy along the normal, less the binding that remains and the numerical drift of the total energy, of which a hot molecule, or one with atoms that weren't kicked, is charged only its rise's share. The binding comes from the slab and the fragment calculated apart, each neutral and as it stands. Kicks are tried until one that takes it off and one that doesn't lie within 6%. That assumes that a stronger kick never does less, which can fail where the atom runs into others or can take them with it. Where that seemed likely, a weaker kick was tried too.", "limits": "This is one site and one direction, and counts only the first flight. What leaves is taken to be neutral, and the electrons stay in their lowest state that was found. Their total spin is free to change, which a real flight may be too quick for, and would then cost more. There are no vibrations, which would spread the threshold, and no spin–orbit coupling, which would lower it for a heavy open-shell atom. It isn't the ion energy at which sputtering begins, since an ion passes on only part of its energy, and that has to be turned outwards.", "check_against_measurements": "Three thresholds in r²SCAN were checked against electron-beam damage. A threshold's largest part is the energy to free an atom, which was checked by 24 elements' cohesive energies, without zero-point or spin–orbit terms. In r²SCAN those are a mean of 0.36 eV (6%) off, and the differences between elements 0.51 eV (25%), of which 94% have the right sign. The three thresholds meet the marks that were set beforehand, but those differences miss theirs, of 20%, so a comparison between elemental solids is rough. Al's own cohesive energy is 3.61 eV, 6.5% over the measured one (Kittel, 2005). Its bonds to other elements weren't checked.", "slab": "Al₆₀O₁₈, over 83 Å². The slab was cut from the bulk crystal, with 5 atomic layers. The lowest 2 are held at the bulk's places. The modified layer is the lowest, in r²SCAN+rVV10 in our DFT code, of those that learned potentials proposed after 20,027 trial structures. A plasma leaves a layer that is less ordered, and often thicker. Its lattice is r²SCAN+rVV10's, from our DFT code. Its free atoms were relaxed in r²SCAN in VASP, to a largest force of 0.04 eV/Å.", "threshold_in_r²SCAN": {"eV": 14.6, "between_eV": [14.48, 15.28], "found": "where the spare energy vanishes, by interpolation", "the_Al_leaves_just_above_it_as": "AlO", "ratio_to_the_frozen_removal_energy": 1.08}, "the_kicked_atoms": {"about": "In r²SCAN, before the kick. Bonds are judged by distance, up to 1.25 times the covalent radii's sum, but none is counted between a compound's cations, and only one for an H on a non-metal. Bader's charges scatter by about 0.1 e between like atoms.", "kicked_mass_Da": 43.0, "depth_of_the_Al_under_the_highest_atom_Å": 0.66, "bonds_to_the_rest_Å": {"Al–Al": [2.68, 2.68, 2.88, 2.91], "Al–O": [1.73, 1.74, 1.85], "O–Al": [1.82, 1.83]}, "bonds_within_the_group_Å": {"Al–O": [1.73]}, "Bader_charges_e": {"the_kicked_Al": 2.46, "the_whole_group": 0.76, "mean_of_the_atoms_that_hold_it": {"Al": 2.32, "O": -1.66}}}, "frozen_removal_energy": {"about": "The energy to take the kicked atoms far away with every atom frozen, theirs and the slab's, as single points on the r²SCAN structure. The slab and the free atoms are each neutral, and each the lowest that a few starting spins led to. The other methods start from r²SCAN's electronic states, and only rVV10 has long-range dispersion. Nothing relaxes, so it's more than a desorption energy.", "eV": {"r²SCAN": 13.48, "r²SCAN+rVV10": 13.74, "PBEsol": 12.68, "RPBE": 11.07}, "the_methods": "agree that it costs energy", "spread_eV": 2.68, "spread_%_of_r²SCAN's": 19.9, "moments_in_r²SCAN_μB": {"free AlO": 1, "the slab that is left": 0.0}}, "trials_in_r²SCAN": [{"kick_eV": 14.48, "outcome": "AlO comes clear, but would fall back", "after_fs": 213, "steps_calculated": 102, "highest_rise_of_the_group's_centre_Å": 4.97, "kinetic_energy_along_the_normal_eV": 0.02, "binding_that_remains_eV": 0.18, "spare_eV": -0.17, "gained_by_changes_of_spin_state_eV": 0.05, "drift_of_the_total_energy_%_of_the_kick": 0.2}, {"kick_eV": 15.28, "outcome": "AlO leaves", "after_fs": 121, "steps_calculated": 76, "highest_rise_of_the_group's_centre_Å": 4.99, "kinetic_energy_along_the_normal_eV": 1.29, "binding_that_remains_eV": 0.28, "spare_eV": 1.0, "gained_by_changes_of_spin_state_eV": 0.03, "drift_of_the_total_energy_%_of_the_kick": 0.1}, {"kick_eV": 19.18, "outcome": "AlO leaves", "after_fs": 80, "steps_calculated": 69, "highest_rise_of_the_group's_centre_Å": 5.08, "kinetic_energy_along_the_normal_eV": 5.61, "binding_that_remains_eV": 0.26, "spare_eV": 5.33, "gained_by_changes_of_spin_state_eV": 0.04, "drift_of_the_total_energy_%_of_the_kick": 0.2}], "the_slowest_flight_that_left": {"about": "In r²SCAN, after the kick of 15.28 eV. The rise, the kinetic energy and the pull are along the normal, for the centre of mass of the kicked atoms with any ligands that hung on them, less any that have broken away. Their moment is that within the PAW spheres, which hold only part of it.", "columns": ["fs", "rise_Å", "kinetic_energy_eV", "the_cell's_potential_energy_eV", "pull_back_eV_per_Å", "moment_μB"], "rows": [[6.63, 0.54, 13.62, 1.52, 4.51, 0.0], [13.69, 1.07, 11.33, 3.21, 4.48, 0.0], [20.09, 1.5, 9.21, 4.94, 5.17, 0.0], [28.7, 2.01, 6.67, 7.11, 4.81, 0.05], [39.49, 2.55, 4.44, 8.97, 3.47, 0.17], [50.92, 3.01, 3.14, 10.05, 2.14, 0.32], [66.61, 3.55, 2.21, 11.12, 1.48, 0.36], [83.74, 4.05, 1.67, 11.03, 0.7, 0.44], [102.73, 4.55, 1.41, 11.59, 0.37, 0.46]], "hardest_pull_eV_per_Å": 5.23, "at_a_rise_of_Å": 1.59, "as_AlO_comes_clear": {"angle_from_the_normal_deg": 15, "kinetic_energy_of_its_sideways_motion_eV": 0.09, "kinetic_energy_of_its_rotation_and_vibration_eV": 0.34, "kinetic_energy_of_the_slab_eV": 1.77, "largest_move_of_an_atom_of_the_slab_Å": 1.31}}, "tests_of_the_method": {"The frozen removal energy in r²SCAN on a shifted 4×4 mesh": {"eV": 13.47, "difference_eV": -0.01, "difference_%": -0.1}}, "structure": {"about": "In Å, with atoms counted from 0.", "cell": [[9.77, 0.0, 0.0], [-4.885, 8.461, 0.0], [0.0, 0.0, 25.1]], "symbols": ["Al", "Al", "Al", "Al", "Al", "Al", "Al", "Al", "Al", "Al", "Al", "Al", "Al", "Al", "Al", "Al", "Al", "Al", "Al", "Al", "Al", "Al", "Al", "Al", "Al", "Al", "Al", "Al", "Al", "Al", "Al", "Al", "Al", "Al", "Al", "Al", "Al", "Al", "Al", "Al", "Al", "Al", "O", "O", "O", "O", "O", "O", "O", "O", "Al", "Al", "Al", "Al", "Al", "Al", "Al", "Al", "Al", "Al", "Al", "Al", "Al", "Al", "Al", "Al", "Al", "Al", "O", "O", "O", "O", "O", "O", "O", "O", "O", "O"], "positions": [[-1.628, 2.82, 2.0], [-1.628, 5.64, 2.0], [-4.071, 7.051, 2.0], [0.814, 1.41, 2.0], [0.814, 4.23, 2.0], [3.256, 0.0, 2.0], [3.256, 2.82, 2.0], [3.256, 5.64, 2.0], [0.814, 7.051, 2.0], [5.699, 1.41, 2.0], [5.699, 4.23, 2.0], [8.141, 0.0, 2.0], [-0.814, 1.41, 4.303], [-0.814, 4.23, 4.303], [-3.256, 5.64, 4.303], [1.628, 0.0, 4.303], [1.628, 2.82, 4.303], [-0.814, 7.051, 4.303], [4.071, 1.41, 4.303], [4.071, 4.23, 4.303], [1.628, 5.64, 4.303], [6.513, 0.0, 4.303], [6.513, 2.82, 4.303], [4.071, 7.051, 4.303], [-0.029, -0.005, 6.611], [-0.03, 2.825, 6.662], [-2.443, 4.222, 6.715], [-2.44, 6.99, 6.582], [2.424, 1.419, 6.643], [-0.013, 5.635, 6.703], [-4.064, 7.014, 8.789], [0.884, 1.292, 8.999], [-1.585, 2.757, 9.063], [-1.644, 5.713, 9.226], [3.269, -0.017, 8.81], [0.825, 4.194, 9.015], [-2.287, 4.009, 12.039], [2.669, -1.817, 12.509], [0.108, -0.207, 11.454], [0.103, 2.709, 11.952], [0.141, 5.453, 12.066], [2.59, 1.117, 11.323], [4.232, 1.072, 12.082], [-3.164, 5.331, 13.128], [-0.661, 4.023, 12.897], [0.792, 4.147, 10.84], [0.789, 7.052, 11.053], [3.317, -2.851, 11.121], [-3.239, 2.51, 12.587], [-0.569, -1.739, 12.158], [4.898, -0.026, 6.601], [4.853, 2.831, 6.699], [2.414, 4.193, 6.666], [2.399, 7.052, 6.64], [7.345, 1.404, 6.641], [4.886, 5.57, 6.608], [0.768, 7.086, 9.17], [5.685, 1.445, 8.912], [3.316, 2.793, 9.097], [3.242, 5.579, 8.894], [8.122, -0.05, 8.955], [5.718, 4.279, 9.096], [2.464, 3.982, 11.742], [7.424, -1.498, 11.874], [5.164, -0.317, 12.48], [5.036, 2.632, 11.585], [5.073, 5.193, 12.327], [7.64, 1.228, 12.087], [8.287, 2.705, 10.897], [8.047, -0.07, 10.788], [1.914, 5.456, 12.596], [4.045, 3.826, 12.545], [5.88, 4.286, 10.939], [6.725, 8.072, 12.011], [1.83, 2.41, 12.281], [-2.949, -0.139, 12.944], [9.34, 1.116, 12.569], [4.26, -1.621, 13.173]], "held_atoms": [0, 1, 2, 3, 4, 5, 6, 7, 8, 9, 10, 11, 12, 13, 14, 15, 16, 17, 18, 19, 20, 21, 22, 23], "kicked_atoms": [37, 73], "direction_of_the_kick": [0, 0, 1], "moves_of_over_0.2_Å_by_the_end_of_the_trial_at_15.28_eV": {"Al 26": [-0.01, 0.03, 0.21], "Al 31": [0.03, 0.08, -0.36], "Al 33": [0.04, -0.05, 0.32], "Al 36": [-0.12, 0.28, 0.39], "Al 37": [-0.11, 0.15, 4.26], "Al 38": [-0.03, -0.1, 1.06], "Al 40": [-0.21, 0.24, 0.37], "Al 41": [-0.08, -0.36, 1.25], "O 42": [-0.04, 0.15, 0.38], "O 43": [-0.24, -0.13, 0.41], "O 45": [0.26, -0.26, 0.01], "O 46": [0.01, 0.16, 0.18], "O 47": [0.03, -0.2, 0.08], "O 49": [-0.2, -0.05, 0.73], "Al 56": [-0.07, 0.07, 0.3], "Al 60": [0.09, -0.08, 0.19], "Al 61": [-0.04, 0.05, 0.31], "Al 62": [-0.14, -0.06, 0.34], "Al 63": [-0.02, -0.02, 0.3], "Al 64": [0.08, 0.16, 0.25], "Al 66": [-0.12, -0.02, 0.38], "O 68": [0.24, -0.27, -0.06], "O 69": [0.19, -0.16, 0.31], "O 70": [-0.18, -0.01, 0.13], "O 71": [-0.15, -0.02, 0.2], "O 72": [-0.18, 0.14, 0.24], "O 73": [0.39, -0.6, 6.23], "O 74": [-0.05, -0.05, 0.33], "O 75": [0.11, 0.12, 0.24], "O 76": [-0.1, 0.11, 0.45], "O 77": [0.08, 0.24, 0.21]}}, "run_times": ["r²SCAN relaxation in VASP (78 atoms): 743 s on 32 vCPUs (Intel Xeon).", "single point in VASP (r²SCAN), 7 runs (76 to 78 atoms): 217 to 679 s each on 32 vCPUs (AMD EPYC).", "single points of a free atom or molecule in VASP, in several spin states (r²SCAN), 4 runs (2 atoms): 46 to 58 s each on 16 vCPUs (AMD EPYC, Intel Xeon).", "a leg of a r²SCAN trajectory in VASP, 6 runs (78 atoms): 2,461 to 6,421 s each on 32 vCPUs (AMD EPYC).", "single points in VASP (r²SCAN, r²SCAN+rVV10, PBEsol, RPBE), 2 runs (76 to 78 atoms): 178 to 388 s each on 32 vCPUs (Intel Xeon).", "single points of a free atom or molecule in VASP, in several spin states (r²SCAN, r²SCAN+rVV10, PBEsol, RPBE) (2 atoms): 78 s on 16 vCPUs (AMD EPYC).", "r²SCAN single point in VASP, with Bader's charges by critic2 (78 atoms): 171 s on 32 vCPUs (Intel Xeon)."]}